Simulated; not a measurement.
{"material": "rutile TiO₂ with 4 Al for Ti and 2 O vacancies in 8 formula units, in the lowest arrangement found, stress-free", "wanted": "its permittivity, soft modes and gap, as a capacitor's dielectric", "series": ["rutile TiO₂ with n times 2 Al for Ti and 1 O vacancy, in the lowest arrangement found, stress-free: the share changes", "rutile TiO₂ with 4 M for Ti and 2 O vacancies in 8 formula units, in the lowest arrangement found, stress-free: M changes", "rutile TiO₂ with 4 Al for Ti in 8 formula units, made neutral, in the lowest arrangement found, stress-free: what makes it neutral changes"], "method": "Plane-wave PAW DFT in VASP 6.6.1 (a patched build, r10), at 0 K and without spin, in a neutral periodic cell, Ti₄Al₄O₁₄. It has a cutoff of 600 eV, mostly the GW potentials, a correction for Pulay stress, and 16 k-points, moved a quarter of a step off Γ. The learned potential PET-MAD relaxed all 228 distinct arrangements of the added and missing atoms. It then searched for distortions from 222 shaken starts, and PBEsol relaxed its lowest 6 minima and went on from the lowest. The arrangements had two searches, of which the second and longer favoured symmetric ones, and replaced the first only if PBEsol put it 3 meV per formula unit lower. As the cell repeats, its added Al atoms form an endless network of sites under 4.7 Å apart. Each functional relaxed the atoms and the lattice itself, and went on downhill wherever a vibration at Γ was unstable, alone or with a strain, whose stiffness was taken from the learned potential. So only distortions with this cell's period were tried. Force constants are by central differences: along all 63 directions in PBEsol, and along the soft and polar ones (9 in r²SCAN+rVV10 and 11 in the LDA) in the others, with PBEsol's between the rest. Optical permittivities and Born charges are by perturbation theory, which VASP doesn't have for meta-GGAs. So each permittivity that is labelled r²SCAN+rVV10 has that functional's structure and forces, but PBEsol's optical part and Born charges on that structure. For fields of 1 MV/cm, the atoms are relaxed at fixed strain under the field's forces on their zero-field Born charges, with the symmetry that the field leaves. Gaps are on a finer mesh through Γ. A hybrid's is for the r²SCAN+rVV10 structure, as PBEsol's gap there plus the hybrid's change from it on a coarse mesh. The dielectric-dependent hybrid is PBE0 with its share of exact exchange set to 1 over PBEsol's mean optical permittivity there.", "definitions": "Permittivities are relative and at fixed strain, for one domain with classical ions at 0 K, and have no part from moving walls, hopping defects or carriers. a, b and c are the conventional axes of the ideal rutile structure, as this cell deforms them. Where it shears them, values along a, b and c are along the three perpendicular directions that lie nearest to them. A mean is a third of the trace. A numerical range is for every force constant being 0.1 eV/Å² stiffer or softer, and a permittivity is given as over a value where a direction that carries a dipole is too flat to resolve. The permittivity between two fields is the change in electric displacement over the change in field, each applied to the relaxed cell. An axis's soft mode is the lowest transverse vibration that gives at least a tenth of the ions' permittivity along it, or else the one that gives most. Where several give about a tenth, a slight change in the forces can change which that is. A negative frequency is an imaginary one. A polar distortion is one that allows a polarisation which the ions on their ideal sites wouldn't, and may be only a dopant's off-centring. Shifts are from the nearest ideal sites, less the anions' mean shift. Their polarisation has no part from the electrons, and includes that of the atoms that move around a dopant or vacancy, which isn't ferroelectricity. Space groups hold within 0.012 Å, and coordinations are Hoppe's effective ones. A cell's framework is the bonds of the cations on Ti's sites, up to 1.3 times each one's mean length. The cell counts as its phase while it keeps most of the ideal framework's bonds, gains few others, and keeps roughly its shape, so it may be tilted, distorted, or rebuilt around a dopant.", "known_errors": ["Against measurements, where the first method is judged by marks that were set beforehand. In these checks alone, a cell with any polar distortion counts as having a 1/ε of 0, since none of the measured crystals is ferroelectric.", "1/ε of rutile, anatase, SnO₂ and GeO₂ at room temperature, in r²SCAN+rVV10, PBEsol and the LDA: 7 values are off by a mean 27%, 31% and 21%, or with signs −23%, −31% and −19% (mark 20%). That misses.", "1/ε of rutile, titanates and BaZrO₃ under 50 K, in r²SCAN+rVV10, PBEsol and the LDA: 6 values are off by a mean 32%, 49% and 31%, or with signs −27%, −49% and −2.7% (mark 20%). That misses.", "1/ε between undoped oxides or their axes, in r²SCAN+rVV10, PBEsol and the LDA: 20 changes are off by 23%, 24% and 26% of their mean size (mark 50%); the sign is right in 20, 20 and 20 of 20 (mark 80%). That passes. Scored again afterwards, with each polar cell's own permittivity: 20 changes are off by 24%, 26% and 26% of their mean size; the sign is right in 20, 19 and 20 of 20.", "1/ε with doping or alloying, in rutile, perovskites and MgO, where Al in rutile has only a sign, in r²SCAN+rVV10, PBEsol and the LDA: 7 changes are off by 132%, 122% and 136% of their mean size (mark 50%); the sign is right in 8, 5 and 7 of 10 (mark 80%). That misses. Scored again afterwards, with each polar cell's own permittivity: 7 changes are off by 62%, 72% and 63% of their mean size; the sign is right in 8, 6 and 7 of 10.", "SrTiO₃'s permittivity between ±1 MV/cm at room temperature, from a fit that is probably extrapolated, and which of two directions in rutile a field lowers more, in r²SCAN+rVV10, PBEsol and the LDA: 1 value is off by 39%, 54% and 17%, or with signs 39%, 54% and 17% (mark 30%); the sign is right in 1, 1 and 1 of 1 (mark 100%). That misses.", "Undoped oxides' soft modes at room temperature, in r²SCAN+rVV10, PBEsol and the LDA: 11 values are off by a mean 17%, 27% and 15%, or with signs −14%, −27% and −9% (mark 15%). That misses.", "Undoped oxides' lattice constants at room temperature, in r²SCAN+rVV10, PBEsol and the LDA: 12 values are off by a mean 0.2%, 0.3% and 1.2%, or with signs −0.2%, −0.3% and −1.2% (mark 0.5%). That passes.", "Undoped oxides' optical permittivity, which for the first method is PBEsol's on its structure, in r²SCAN+rVV10, PBEsol and the LDA: 7 values are off by a mean 15%, 16% and 15%, or with signs 15%, 16% and 15% (mark 10%). That misses.", "Undoped oxides' gaps, mostly optical ones, in HSE06, the dielectric-dependent hybrid, r²SCAN+rVV10, PBEsol and the LDA: 18 values are off by a mean 8%, 6%, 29%, 42% and 40%, or with signs −2.6%, 3.0%, −29%, −42% and −40% (mark 10%); 11 changes are off by 38%, 20%, 38%, 48% and 43% of their mean size (mark 50%); the sign is right in 10, 11, 10, 9 and 10 of 11 (mark 80%). That passes.", "Undoped rutile TiO₂ is much too soft here. Its permittivity in r²SCAN+rVV10 is about 270 along a and 440 along c, against a measured 90 and 167 at room temperature, and 115 and 251 at 4 K (Samara and Peercy). So it probably turns polar too readily with strain or dopants. In PBEsol even the stress-free crystal distorts, by its vibration at (½, ½, ¼), which the real one doesn't.", "A ferroelectric cell's permittivity is that of one frozen domain. So a dopant or strain that makes it more polar can lower it here, and yet raise it at room temperature, by bringing the Curie point nearer. No such permittivity has a check against measurements.", "A finer k-mesh moved a soft mode's force constant by up to 0.1 eV/Å² in rutile, anatase and SrTiO₃, which is about 3% of a permittivity of 100, and 30% of one of 1,000. Equivalent axes can differ by as much. Four cases were repeated whole on finer meshes, which moved their gaps by under 1%.", "In the first 63 repeats in Quantum ESPRESSO, with other potentials, PBEsol's 1/ε differed by a median 3%. Soft crystals differed more: KTaO₃'s permittivity was about 330 here and 2,500 there, and BaO's 109 and 75.", "A doped cell is one arrangement, and not an average over them. So the arrangement, and the cell's shape, can decide the sign of a change, and of a trend with the share.", "The learned potential slightly favours polar forms. Of the first 135 cells that were searched again from another seed, two ended lower, by 1 and 4 meV per formula unit. "], "doubts": ["Some of these results are doubtful; see the notes after them."], "static_permittivity_along_a_b_c": {"r²SCAN+rVV10": [25.1, 26.1, 18.6], "PBEsol": [26.4, 27.4, 19.5], "LDA": [25.2, 26.4, 18.8]}, "mean_static_permittivity": {"r²SCAN+rVV10": 23.3, "PBEsol": 24.5, "LDA": 23.5}, "principal_static_permittivities": {"r²SCAN+rVV10": [17.7, 20.5, 31.6], "PBEsol": [18.3, 21.4, 33.6], "LDA": [17.9, 20.8, 31.7]}, "optical_permittivity_along_a_b_c": {"PBEsol on the r²SCAN+rVV10 structure": [4.76, 4.75, 5.15], "PBEsol": [4.73, 4.71, 5.13], "LDA": [4.76, 4.76, 5.17]}, "along b (the most polarisable axis in PBEsol)": {"static_permittivity's_numerical_range": {"r²SCAN+rVV10": [25.7, 26.7], "PBEsol": [26.9, 28.1], "LDA": [25.9, 27.0]}, "permittivity_between_fields_of_±1_MV_per_cm": {"r²SCAN+rVV10": 26.2, "PBEsol": 27.5, "LDA": 26.4}, "polarisation_gained_in_each_field_uC_per_cm2": {"r²SCAN+rVV10": [2.25, 2.2], "PBEsol": [2.38, 2.32], "LDA": [2.27, 2.23]}, "energy_stored_in_each_field_J_per_cm3": {"r²SCAN+rVV10": [1.13, 1.09], "PBEsol": [1.2, 1.16], "LDA": [1.13, 1.11]}}, "soft_mode_along_a_b_c_per_cm": {"r²SCAN+rVV10": [134, 119, 395], "PBEsol": [130, 112, 380], "LDA": [130, 115, 395]}, "its_share_of_the_ions'_permittivity": {"r²SCAN+rVV10": [0.18, 0.27, 0.2], "PBEsol": [0.18, 0.27, 0.13], "LDA": [0.2, 0.28, 0.16]}, "the_cell's_lowest_and_highest_optical_vibration_per_cm": {"PBEsol": [112, 846]}, "gap_eV": {"r²SCAN+rVV10": 2.84, "PBEsol": 2.45, "LDA": 2.43, "HSE06": 4.12, "dielectric-dependent hybrid": 4.44}, "dielectric-dependent_hybrid's_share_of_exact_exchange": 0.205, "space_group": {"r²SCAN+rVV10": "P1, whose arrangement is itself polar", "PBEsol": "P1, whose arrangement is itself polar", "LDA": "P1, whose arrangement is itself polar"}, "a_b_c_A": {"r²SCAN+rVV10": [4.48, 4.507, 2.936], "PBEsol": [4.494, 4.522, 2.938], "LDA": [4.453, 4.481, 2.918]}, "angles_deg": {"r²SCAN+rVV10": [89.3, 90.5, 89.8], "PBEsol": [89.4, 90.5, 89.8], "LDA": [89.5, 90.5, 89.8]}, "volume_per_formula_unit_A3": {"r²SCAN+rVV10": 29.63, "PBEsol": 29.85, "LDA": 29.11}, "mean_polar_shift_of_Ti_along_a_b_c_A": {"r²SCAN+rVV10": [0.051, -0.075, 0.067], "PBEsol": [0.054, -0.077, 0.07], "LDA": [0.046, -0.075, 0.07]}, "polarisation_of_the_ions'_shifts_by_formal_charges_uC_per_cm2": {"r²SCAN+rVV10": 9.9, "PBEsol": 10.6, "LDA": 9.9}, "what_explains_them_in_r²SCAN+rVV10": {"by_element": {"Ti": {"mean_bond_A": 1.926, "shortest_bond_A": 1.758, "coordination": 5.4, "largest_shift_A": 0.28, "mean_PBEsol_born_charge_along_a_b_c_e": [5.15, 5.18, 5.7]}, "Al": {"mean_bond_A": 1.834, "shortest_bond_A": 1.752, "coordination": 4.7, "largest_shift_A": 0.6, "mean_PBEsol_born_charge_along_a_b_c_e": [3.04, 3.09, 3.34]}, "O": {"largest_shift_A": 0.43, "mean_PBEsol_born_charge_along_a_b_c_e": [-2.34, -2.36, -2.58]}}, "framework's_bonds": {"ideal": 42, "lost": 0, "new": 0}, "cations_on_the_sites_beside_each_anion_vacancy": ["Al Al Al", "Al Al Ti"], "valence_edge": {"over_the_mean_potential_at_the_oxygen_cores_eV": 122.51, "elements'_shares": {"O": 0.98}}, "conduction_edge": {"over_the_mean_potential_at_the_oxygen_cores_eV": 125.35, "elements'_shares": {"Ti": 0.9, "O": 0.08}}}, "changes": {"from": "rutile TiO₂, stress-free", "1000 over the mean static permittivity": {"r²SCAN+rVV10": 39.9, "PBEsol": 38.8, "LDA": 38.5, "methods_agree_on_the_sign": "yes"}, "the permittivity between fields of ±1 MV/cm along the most polarisable axis": {"r²SCAN+rVV10": -277.8, "PBEsol": -387.5, "LDA": -245.6, "methods_agree_on_the_sign": "yes"}, "the gap, in eV": {"r²SCAN+rVV10": 0.63, "PBEsol": 0.58, "LDA": 0.59, "HSE06": 0.72, "dielectric-dependent hybrid": 1.44, "methods_agree_on_the_sign": "yes"}}, "r²SCAN+rVV10_structure": {"cell_A": [[4.487, 4.514, 0.008], [4.473, -4.5, -0.044], [-4.456, -0.041, -5.853]], "fractional_positions": {"Ti": "0.3730 0.8845 0.7180; 0.5814 0.1141 0.2113; 0.7669 0.7537 0.5125; 0.4894 0.5203 0.0106", "Al": "0.1111 0.5450 0.2468; 0.8756 0.4044 0.7938; 0.3465 0.3067 0.5387; 0.9754 0.0096 0.9743", "O": "0.3480 0.1780 0.7126; 0.3794 0.5864 0.7567; 0.0471 0.7304 0.4799; 0.4256 0.7262 0.4740; 0.1221 0.2622 0.2689; 0.1908 0.4972 0.0182; 0.8740 0.0800 0.7402; 0.8823 0.6878 0.7666; 0.6068 0.2663 0.5137; 0.6273 0.4304 0.2543; 0.2826 0.0028 0.9933; 0.6899 0.0067 0.9909; 0.6286 0.8322 0.2529; 0.8062 0.4953 0.0218"}}, "notes_on_the_results": {"doubts": ["From some starts the learned potential relaxed the rutile cell into another structure, which it put about 251 meV per formula unit lower, so that cell is probably only metastable."]}, "run_times": ["a search with the learned potential PET-MAD, 6 runs (10 to 24 atoms): 32 to 418 s each on 16 vCPUs (AMD EPYC, Intel Xeon).", "a search with the learned potential PET-MAD, 4 runs (22 atoms): 151 to 465 s each on 32 vCPUs (AMD EPYC).", "PBEsol relaxation in VASP, 26 runs (10 to 24 atoms): 11 to 577 s each on 16 vCPUs (AMD EPYC, Intel Xeon).", "PBEsol forces on displaced atoms in VASP, 22 runs (22 to 24 atoms): 487 to 931 s each on 16 vCPUs (AMD EPYC, Intel Xeon).", "r²SCAN+rVV10 relaxation in VASP, 5 runs (10 to 24 atoms): 203 to 1,492 s each on 16 vCPUs (AMD EPYC, Intel Xeon).", "PBEsol permittivity and Born charges by perturbation theory in VASP, 4 runs (22 to 24 atoms): 272 to 1,226 s each on 16 vCPUs (AMD EPYC, Intel Xeon).", "r²SCAN+rVV10 forces on displaced atoms in VASP, 12 runs (22 to 24 atoms): 354 to 911 s each on 16 vCPUs (AMD EPYC, Intel Xeon).", "LDA relaxation in VASP, 5 runs (10 to 24 atoms): 18 to 877 s each on 16 vCPUs (AMD EPYC, Intel Xeon).", "LDA forces on displaced atoms in VASP, 8 runs (22 to 24 atoms): 112 to 592 s each on 16 vCPUs (AMD EPYC, Intel Xeon).", "r²SCAN+rVV10 relaxation under constant forces in VASP, 2 runs (22 atoms): 819 to 957 s each on 16 vCPUs (AMD EPYC).", "r²SCAN+rVV10 levels on a fine mesh in VASP (22 atoms): 256 s on 16 vCPUs (AMD EPYC).", "PBEsol relaxation under constant forces in VASP, 2 runs (22 atoms): 192 to 206 s each on 16 vCPUs (AMD EPYC).", "PBEsol levels on a fine mesh in VASP, 6 runs (10 to 24 atoms): 49 to 295 s each on 16 vCPUs (AMD EPYC, Intel Xeon).", "LDA permittivity and Born charges by perturbation theory in VASP (22 atoms): 386 s on 16 vCPUs (Intel Xeon).", "LDA relaxation under constant forces in VASP, 2 runs (22 atoms): 111 to 189 s each on 16 vCPUs (AMD EPYC, Intel Xeon).", "LDA levels on a fine mesh in VASP (22 atoms): 103 s on 16 vCPUs (Intel Xeon).", "HSE06 single point in VASP, 5 runs (10 to 24 atoms): 59 to 667 s each on 32 vCPUs (AMD EPYC, Intel Xeon).", "dielectric-dependent hybrid single point in VASP (22 atoms): 322 s on 32 vCPUs (AMD EPYC).", "a relaxation with the learned potential PET-MAD, 3 runs (22 atoms): 34 to 66 s each on 8 vCPUs (AMD EPYC, Intel Xeon)."]}